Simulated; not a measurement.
{"formula": "FeNi4", "space_group": "Immm", "property": "relaxed structure and formation energy", "method": {"name": "r²SCAN", "program": "dft", "known_error": "On magnetic metals in our tests, it missed measured formation enthalpies by 0.08 eV per atom and volumes by 2% on average. Its competing phases and elements may have used one too. Put on one zero, their energies agreed within 0.13 meV per atom in nine of ten, but about one magnetic run in fifty ended in another state."}, "notes": ["A learned potential took the relaxation's first steps, and DFT finished it. No distortion of lower symmetry was looked for, except any that an order of spins or orbitals brings, so the crystal may be unstable against one.", "The hull is built from a list of measured and predicted phases of these elements, in the same method. Most of those were relaxed by a learned potential and then loosely by DFT, which in a few left the potential's cell as it was.", "In our tests the cohesive energies of 22 transition metals missed by 0.4 eV per atom on average, and a compound carries its elements' errors in proportion.", "The states at the Fermi level are averaged over about 0.1 eV.", "A label such as Ni1 counts that element's sites, in the structure's order.", "The formation energy is relative to ferromagnetic bcc Fe and ferromagnetic fcc Ni.", "r²SCAN puts the magnetic metals Cr, Fe and Co too low in energy beside many of their compounds, so one that has been made can seem unstable, most of all where that element is among its competing phases. In our tests, the formation energies of CoSb, Co₂P, Zr₂Co, HfCo₂, FeGe, FeSi and Cr₃Si lay about 0.1 to 0.2 eV per atom above measured ones, but those of Pt's alloys with Cr or Fe (CrPt₃, FePt, FePt₃ and Fe₃Pt) lay about as far below.", "r²SCAN can give a metal moments that are too large, or that the real one lacks, and can choose the wrong order."], "structure": {"cell": {"a": 2.477, "b": 3.497, "c": 12.428}, "sites": [["Fe", "2a", 0, 0, 0], ["Ni", "4i", 0, 0, 0.2015], ["Ni", "4i", 0, 0, 0.3988]], "relaxed_in": "r²SCAN", "before_relaxation": {"source": "a calculated one from the Alexandria database", "space_group": "Immm", "cell": {"a": 2.489, "b": 3.545, "c": 12.509}, "sites": [["Fe", "2a", 0, 0, 0], ["Ni", "4i", 0, 0, 0.201], ["Ni", "4i", 0, 0, 0.3998]]}}, "values": {"formation_energy_eV_per_atom": -0.053, "energy_above_hull_meV_per_atom": 52, "cohesive_energy_eV_per_atom": 4.71, "band_gap_eV": 0.0, "states_at_fermi_level_per_eV_per_atom": 0.93, "unenhanced_sommerfeld_coefficient_mJ_per_K2_per_mol_of_atoms": 2.2, "density_g_per_cm3": 8.97, "volume_Å3_per_atom": 10.77, "magnetic_order": "ferromagnetic", "kind_of_order_is_decided_in_this_method": true, "net_moment_μB_per_formula_unit": 5.81, "dimensions_of_bonding": 3, "is_polar": false, "nearest_neighbours_Å": {"Ni–Ni": 2.45, "Fe–Fe": 2.48}, "neighbours": {"Fe": "2 Fe at 2.48 Å and 10 Ni (8 at 2.48 and 2 at 2.50 Å) [cuboctahedron]", "Ni1": "11 Ni (1 at 2.45, 4 at 2.46 and 6 at 2.48 Å) and 1 Fe at 2.50 Å [cuboctahedron]", "Ni2": "8 Ni (1 at 2.45, 6 at 2.48 and 1 at 2.52 Å) and 4 Fe at 2.48 Å [cuboctahedron]"}, "lowest_mixture_of_other_formulas": [{"formula": "FeNi3", "space_group": "Pm-3m", "share_of_atoms": 0.64, "formation_energy_eV_per_atom": -0.13, "structure_is_from": "the Materials Project"}, {"formula": "FeNi8", "space_group": "I4/mmm", "share_of_atoms": 0.36, "formation_energy_eV_per_atom": -0.06, "structure_is_from": "Alexandria"}], "energy_above_that_mixture_meV_per_atom": 52}, "measured": ["Measured on Fe0.2Ni0.8 (alloy, fcc, Fm-3m): density 8.65 g/cm³ (298 K).", "Measured on Fe0.2Ni0.8 (alloy, Fm-3m): saturation moment per atom 1.03 μB (magnetisation).", "Measured on Ni80Fe20 (fcc, Fm-3m): saturation moment per atom 1 μB (0 K).", "Measured on Fe0.2Ni0.8 (alloy, Fm-3m): saturation moment per atom 1.04 μB."], "notes_on_the_results": {"notes": ["Another structure of this formula, one from Alexandria in space group I4/m, lies 8 meV per atom below the crystal. That structure has a formation energy of −0.061 eV per atom and 10.8 Å³ per atom, and is listed with 5 atoms in its primitive cell. On its own mesh of k-points, that structure's gap is zero in r²SCAN."]}, "run_times": {"relaxation_and_ground_state": ["The learned potential PET-OMat, first guess at the structure, which DFT may not use (5 atoms): 10 s on 4 vCPUs (AMD EPYC).", "r²SCAN single point, 6 runs: from 9 s (5 atoms, 160 k-points, spin-polarised) to 30 s (5 atoms, 1,620 k-points, spin-polarised) on 4 vCPUs (AMD EPYC), summing to 1.8 min.", "r²SCAN single point, 4 runs (spin-polarised): from 13 s (10 atoms, 480 k-points, light settings) to 28 s (20 atoms, 240 k-points, light settings) on 16 vCPUs (AMD EPYC), summing to 76 s.", "r²SCAN relaxation, 3 runs (spin-polarised): from 9 s (5 atoms, 675 k-points, 7 steps) to 18 s (10 atoms, 360 k-points, 6 steps) on 16 vCPUs (AMD EPYC), summing to 41 s.", "r²SCAN single point (5 atoms, 972 k-points, spin-polarised, light settings): 4.3 min on 4 vCPUs (AMD EPYC).", "r²SCAN single point, 3 runs (spin-polarised, light settings): from 22 s to 3.2 min (both of those: 10 atoms, 480 k-points) on 16 vCPUs (AMD EPYC), summing to 6.0 min.", "r²SCAN single point with band energies (5 atoms, 1,620 k-points, bands at 591 k-points, spin-polarised): 17 s on 16 vCPUs (AMD EPYC).", "Together these used 2.6 vCPU-hours."]}}